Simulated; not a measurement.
{"formula": "KMnF3", "space_group": "Pnma", "property": "altermagnetism and spin splitting", "method": {"name": "r²SCAN+U (U = 1.7 eV on Mn)", "program": "dft", "known_error": "Its classing of a given order agreed with a second analysis for all 137 antiferromagnets in our tests, and r²SCAN overstated the largest splitting by 40% in the one metal that we set against photoemission (Yang et al., arXiv:2405.12575)."}, "notes": ["In the calculated order, spins are opposed in all of the Mn–Mn pairs at 4.18 Å and in none at 5.92 Å. The real crystal's pattern can be another.", "The splittings leave out spin–orbit coupling, and are between each band and the same band of the other spin at its k-point. A mean splitting is over a mesh of 251 k-points that is skewed to keep off the planes where symmetry allows no splitting. Bands are paired in order of energy, which understates a splitting where they cross.", "The remaining notes are on the crystal's structure and ground state.", "In our tests on five chlorides and bromides, the gap in r²SCAN with a U was up to 1.5 eV too narrow. We have tested no fluoride, whose gap may be several eV too narrow.", "r²SCAN+U can choose the wrong magnetic order, or give one to a crystal that really has none."], "structure": {"cell": {"a": 5.906, "b": 8.368, "c": 5.929}, "sites": [["K", "4c", 0.0136, 0.25, 0.4979], ["Mn", "4a", 0, 0, 0], ["F", "4c", 0.4954, 0.25, 0.5436], ["F", "8d", 0.2277, 0.5224, 0.7277]], "relaxed_in": "r²SCAN+U (U = 1.7 eV on Mn)", "starting_structure": "a calculated one from the Materials Project"}, "values": {"is_altermagnet": true, "largest_spin_moment_within_a_sphere_μB": 4.24, "wave_type": "d", "mean_splitting_in_the_top_1_eV_of_filled_states_eV": 0.001, "mean_splitting_in_the_bottom_1_eV_of_empty_states_eV": 0.002, "largest_splitting_in_those_filled_states_eV": 0.004, "is_clearly_below_other_sorts_of_order": true, "best_other_order_less_best_altermagnet_meV_per_magnetic_atom": 4.7}, "measured": ["Measured: ordered moment 4.8 μB (for Mn, 10 K, neutron powder diffraction).", "Measured: ordered moment 4.8 μB (for Mn, give or take 0.2, at 10 K, by neutron diffraction, on a powder)."], "ground_state": {"method": "r²SCAN+U", "program": "dft", "energy_above_hull_meV_per_atom": 0, "magnetic_order": "antiferromagnetic"}, "notes_on_the_results": {"notes": ["It is an altermagnet, of d-wave type. No translation or inversion takes one spin's atoms to the other's, but a twofold screw rotation does. So the two spins' bands are split, with a sign that changes across two surfaces through Γ. Of the orders that were searched, the best that isn't an altermagnet lies 4.7 meV per Mn higher. That compares the best order of each sort on the structure and k-points of the search's rougher runs, and so leaves out what each gains by relaxing. An order that alternates from cell to cell is no altermagnet. For each of the 7 distinct ways to double the cell, the one that is most like this order was also run, with no atom moved from this order's own relaxed structure. The lowest of those, which alternates across the (010) planes, lies 4.7 meV per Mn higher. The energy that is given for the best other order counts the lowest of the doubled cells too."]}, "run_times": {"this_property": ["r²SCAN+U single point with band energies (20 atoms, 150 k-points, bands at 125 k-points, spin-polarised): 41 s on 16 vCPUs (AMD EPYC).", "r²SCAN+U single point, 8 runs (spin-polarised): from 11 s (20 atoms, 64 k-points) to 31 s (40 atoms, 32 k-points) on 16 vCPUs (AMD EPYC), summing to 2.9 min.", "Together these used 57 vCPU-minutes."]}}